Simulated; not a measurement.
{"material": "amorphous Ge₇₂Si₁₅Bi₁₃ oxide", "family": "optical oxide films and glasses", "design": {"base": "Ge", "second": "Bi", "second_percent": 13, "third": "Si", "third_percent": 15, "fourth": null, "fourth_percent": 0}, "nominal_atomic_percent": {"Bi": 4.43, "Ge": 24.53, "O": 65.93, "Si": 5.11}, "method": "The learned potential PET-MAD-S 1.6 cooled 6 melts of about 98 atoms (starting temperature 3500 to 4100 K) at 76 to 91 K/ps, with its pressure corrected to DFT's, to 45% of their starting temperature, and then to 300 K in a few ps. r²SCAN+rVV10 then relaxed each glass's atoms and volume at 0 K. Springs kept the hot anions from pairing. So fast a quench leaves more disorder than a real glass has, and the composition may really crystallise or unmix. VASP then calculated the cells in r²SCAN+rVV10 at one k-point, without spin. A cell counts as relaxed if no force is over 0.15 eV/Å. A learned potential proposes how the ions follow a strain or a field, and directions in which it slides are pinned. That can leave one cell's modulus a fifth too high. The moduli are Voigt's averages, an upper bound. Neighbours are counted within 1.32 times the cation's usual distance to its three nearest anions, and their means are over the cations. The mean bond length averages each kind of bond's median. The formation energy is from the elements' crystals and molecules, whose runs had their own cutoff and k-meshes, with no correction. The electrons' responses are plain r²SCAN's. The spectrum is of independent electrons on a finer mesh, with the empty bands raised by HSE06's shift. Tauc's line is fitted where α is 30,000 to 200,000 per cm, and no gap is given where it ends well below the cells' lowest transitions. The index is at 633 nm, from ε∞ in a finite field, with that spectrum's dispersion.", "check_against_measurements": {"summary": "Against measurements on dense films and bulk glasses of oxides and oxynitrides, this method's mean error, and its root-mean-square error in a change, were: density 1% low and 5% (45 cases); Young's modulus 18% low and 21% (29 cases); index 1% high and 3% (34 cases); dielectric constant κ 3% low and 37% (76 cases); Tauc gap 13% low and 23% (31 cases, and 1 with no value). Over amorphous materials of all sorts, they were 1% high and 2% for 50 bond lengths, and 1% high and 13% for 53 coordination numbers. No formation energy or thermal conductivity was compared.", "properties": {"density": {"bar": "met", "least_change_taken_as_resolved": "12%"}, "Young's modulus": {"bar": "missed, with an error in a change of 21% (23% among films), against a bar of 11% and 64% for predicting no change", "least_change_taken_as_resolved": "26%"}, "refractive index": {"bar": "missed, with an error in a change of 4.1% among films, against a bar of 3.5% and 19% for predicting no change", "least_change_taken_as_resolved": "7%"}, "dielectric constant κ": {"bar": "missed, with an error in a change of 37% (45% among films), against a bar of 15% and 90% for predicting no change", "least_change_taken_as_resolved": "57%"}, "Tauc gap": {"bar": "missed, with an error in a change of 23%, against a bar of 9% and 39% for predicting no change", "least_change_taken_as_resolved": "26%"}, "mean bond length": {"bar": "missed, with an error in a change of 2.7% among films, against a bar of 2% and 22% for predicting no change", "least_change_taken_as_resolved": "4%"}, "mean coordination number": {"bar": "missed, with an error in a change of 13% (15% among films), against a bar of 10% and 69% for predicting no change", "least_change_taken_as_resolved": "17%"}}}, "density_g_per_cm3": {"mean": 4.043, "standard_error": 0.139, "cells": 6}, "youngs_modulus_gpa": {"mean": 44.035, "standard_error": 2.793, "cells": 6}, "refractive_index": {"mean": 1.651, "standard_error": 0.029, "cells": 3}, "static_dielectric_constant": {"mean": 5.945, "standard_error": 0.377, "cells": 3}, "tauc_gap_ev": {"mean": 4.842, "standard_error": 0.186, "cells": 3}, "mean_coordination": {"mean": 4.095, "standard_error": 0.04, "cells": 6}, "mean_bond_length_angstrom": {"mean": 1.789, "standard_error": 0.007, "cells": 6}, "formation_energy_ev_per_atom": {"mean": -1.869, "standard_error": 0.006, "cells": 6}, "reuss_lower_bound_on_youngs_modulus_gpa": 39.332, "neighbours": {"Bi": {"O": {"number": 4.154, "median_distance_angstrom": 2.17}}, "Ge": {"O": {"number": 4.103, "median_distance_angstrom": 1.754}}, "O": {"Bi": {"number": 0.278, "median_distance_angstrom": 2.17}, "Ge": {"number": 1.53, "median_distance_angstrom": 1.754}, "Si": {"number": 0.308, "median_distance_angstrom": 1.624}}, "Si": {"O": {"number": 4.0, "median_distance_angstrom": 1.624}}}, "spectrum": {"note": "Near and below the gap it includes the defect states that so fast a quench leaves.", "photon_energy_ev": [3.8, 4.3, 4.8, 5.3, 5.8, 6.3, 6.8, 7.3, 7.8], "epsilon_2": [0.0, 0.002, 0.031, 0.218, 0.682, 1.32, 1.929, 2.117, 2.104]}, "notes_on_the_results": {"remarks": ["Cell 4 gave no response to a field. Its Born charges missed their sum rule by over 0.1 e an atom, as a stalled run's can, and it is left out.", "HSE06's highest filled and lowest empty levels at Γ, which may be a defect's, lie 4.54, 4.25, 5.12, 4.74 eV apart in the cells. It puts the six levels on each side of the gap 1.09 eV further apart, on average, than r²SCAN does.", "Tauc's line is fitted to the cells' mean r²SCAN spectrum of independent electrons, raised by that much, where α is 30,000 to 200,000 cm⁻¹. α first reaches 10,000 cm⁻¹ at 5.05 eV and 100,000 cm⁻¹ at 5.80 eV.", "The cells' own indices are 1.600, 1.699, 1.654, and those cells' mean density is 3.864 g/cm³."]}, "run_times": ["melt and quench on the learned potential PET-MAD-S 1.6 (with VASP's single points, to correct its pressure), 6 runs (97 to 102 atoms): 7,227 to 9,920 s each on 4 vCPUs (AMD EPYC).", "r²SCAN+rVV10 relaxation in VASP, 6 runs (97 to 102 atoms): 932 to 3,173 s each on 16 vCPUs (AMD EPYC, Intel Xeon).", "r²SCAN response to a field in VASP, 4 runs (97 to 102 atoms): 3,054 to 3,350 s each on 16 vCPUs (AMD EPYC).", "r²SCAN response to a field in VASP (again, by damped steps, as the Born charges had missed their sum rule), 2 runs (97 atoms): 3,081 to 3,467 s each on 16 vCPUs (AMD EPYC, Intel Xeon).", "r²SCAN+rVV10 force constants in VASP, 3 runs (97 atoms): 1,759 to 2,244 s each on 16 vCPUs (AMD EPYC, Intel Xeon).", "r²SCAN+rVV10 elastic constants in VASP, 6 runs (97 to 102 atoms): 1,637 to 3,330 s each on 16 vCPUs (AMD EPYC).", "HSE06 levels in VASP, 4 runs (97 to 102 atoms): 251 to 344 s each on 16 vCPUs (AMD EPYC, Intel Xeon).", "r²SCAN optical spectrum in VASP, 4 runs (97 to 102 atoms): 641 to 776 s each on 16 vCPUs (AMD EPYC, Intel Xeon).", "r²SCAN response to a field in VASP (again, by damped steps, as the Born charges had missed their sum rule), with no result: 6,748 s on 16 vCPUs (AMD EPYC)."]}